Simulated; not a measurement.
{"formula": "C4H4N4O2", "space_group": "Pccn", "property": "orbital make-up of the electronic states", "method": {"name": "r²SCAN+rVV10, with Löwdin's projections of the states", "program": "our DFT code", "known_error": "In our tests on 61 crystals, our DFT code and VASP agreed within 0.05 eV on a centre and 1 point on a share nine times in ten, but another choice of orbitals often changes a share by 10 to 60% of itself, and typically moves a centre by 0.1 eV, or by 0.3 for an early metal's d and 0.7 for a metal's p."}, "notes": ["Our DFT code projects the states on free atoms' orbitals, made orthogonal by Löwdin's method, and our own script averages over energy, so counts and shares are approximate.", "A shell's centre is the mean energy of the middle 80% of its filled states, over all its element's atoms, and its marks are the means around their 10% and 90% points. Its count includes its share of the bonds, so a formally empty shell has one too.", "Energies are from the valence-band top, and states are counted down to −12 eV. A shell may have gaps between its marks, so its centre is a mean and needn't be a level. Weight in a distant band can pull a mark far out, and the centre too.", "The shares of the highest filled and the lowest empty state are means over any states that are degenerate with them. Those within 0.3 eV can differ, since a flatter band nearby can outweigh that state.", "The rest of the states lies in shells that aren't named, such as most elements' outer s, or in no orbital, as between the atoms.", "The remaining notes are on the crystal's structure and ground state.", "In a crystal of molecules, the gap in r²SCAN+rVV10 was typically 35 to 45% narrower than by G₀W₀ in our tests."], "caution": "Some of these results are doubtful; see the notes after them.", "structure": {"cell": {"a": 3.984, "b": 6.72, "c": 20.988}, "sites": [["C", "4c", 0.25, 0.25, 0.0481], ["C", "4c", 0.25, 0.25, 0.1751], ["C", "8e", 0.0908, 0.0991, 0.141], ["H", "8e", 0.0357, 0.0216, 0.8344], ["H", "8e", 0.1333, 0.1356, 0.9617], ["O", "8e", 0.0502, 0.1409, 0.2709], ["N", "4c", 0.25, 0.25, 0.243], ["N", "4c", 0.25, 0.25, 0.4851], ["N", "8e", 0.0914, 0.0968, 0.0782]], "relaxed_in": "r²SCAN+rVV10", "starting_structure": "a measured one from the Crystallography Open Database"}, "values": {"filled_shells": {"C 2p": {"electrons_per_atom": 2.5, "centre_eV": -5.83, "lower_mark_eV": -10.4, "upper_mark_eV": -1.8}, "H 1s": {"electrons_per_atom": 0.6, "centre_eV": -6.69, "lower_mark_eV": -10.2, "upper_mark_eV": -3.8}, "O 2p": {"electrons_per_atom": 4.4, "centre_eV": -3.31, "lower_mark_eV": -8.2, "upper_mark_eV": -1.0}, "N 2p": {"electrons_per_atom": 3.3, "centre_eV": -4.79, "lower_mark_eV": -9.2, "upper_mark_eV": -0.5}}, "shares_within_0.3_eV_of_the_valence_band_top_percent": {"N 2p": 61, "C 2p": 26, "O 2p": 11, "the rest": 2}, "shares_within_0.3_eV_of_the_conduction_band_bottom_percent": {"O 2p": 41, "N 2p": 34, "C 2p": 22, "the rest": 3}, "shares_of_the_highest_filled_state_percent": {"N 2p": 62, "C 2p": 28, "O 2p": 9, "the rest": 1}, "shares_of_the_lowest_empty_state_percent": {"O 2p": 41, "N 2p": 35, "C 2p": 21, "the rest": 3}}, "ground_state": {"method": "r²SCAN+rVV10", "program": "our DFT code", "energy_above_hull_meV_per_atom": 386, "magnetic_order": "none"}, "notes_on_the_results": {"notes": ["What a shell has below the lowest energy that is counted, as in the 2s bands of N, O and F, is left out, so its count can be short. That limit may run through a band here, so the marks and centres of C 2p and H 1s may depend on it.", "The remaining notes are on the crystal's structure and ground state.", "Another structure of this formula, one from the Materials Project in space group Pnma, made of separate C₂H₂ON₂ molecules, lies 128 meV per atom below the crystal."]}, "run_times": {"this_property": ["Our DFT code, r²SCAN+rVV10 single point with density of states (56 atoms, 84 k-points, 378-point k-mesh for the density of states): 2.0 min on 16 vCPUs (Intel Xeon)."]}}